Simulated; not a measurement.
{"film": "hydrogenated amorphous silicon carbonitride (SiCN:H) with 21% H", "gas": "H₂O", "bond": "Si–H", "reaction": "Si–H + H₂O → Si–OH + H₂", "method": "Plane-wave PAW DFT in VASP 6.6.1, at Γ, in fixed periodic cells with one molecule and no spin. The learned potential PET-MAD, with D3(BJ), proposed paths from each bond's roomiest sides, chose the bonds that DFT repeats, and chose the optimiser's steps. r²SCAN+rVV10 converged every minimum and saddle on its own forces at 400 eV, and relaxed down both sides of each saddle. Vibrations, and the energies that an outcome or a doubt quotes, are also at those settings. The other energies are single points at those structures, at 600 eV and with harder PAW datasets for most non-metals, in r²SCAN+rVV10, r²SCAN, rev-vdW-DF2 and PBE0-D3(BJ), of which the last three may prefer other structures. The top and the products were also tried as a triplet and with opposed spins, in r²SCAN+rVV10.", "cells": "The film is modelled by 5 periodic cells, with no surface, which were chosen from 12 for a low energy and a wide gap. Each was built from chosen groups, with no dangling bond, by Wooten, Winer and Weaire's bond switching on our own rough springs, at a chosen 2.35 g/cm³, so its chemistry is assumed, and a deposited film has more defects. The learned potential PET-MAD-S 1.6 then relaxed each, with or without a brief anneal, and kept whichever of 60 or more local disturbances lowered it, and r²SCAN+rVV10 relaxed it to zero stress. Relaxing them broke a few bonds in four of the five, so their gaps and their easiest reactions may be those of defects. This record uses 5 of them, with their atoms relaxed again in VASP.", "atoms_in_a_cell": {"Si": 46, "N": 32, "C": 26, "H": 28}, "check_against_measurements": "These reactions missed our check against the literature, which is thin, and covers only H₂O and H₂ at Si–O, Ge–O, Si–Si and Si–N. With zero-point energies, r²SCAN+rVV10's lowest energies of reaction were 0.5 to 1.6 eV under four measured enthalpies, in silica, a sodium silicate and amorphous silicon, with one sign right. That mean error of 1.1 eV, or 530% of their size, misses both our first mark of 35% and the looser 0.3 eV that replaced it. Looking afterwards, we found each measured value between our lowest and typical ones, so these quickly made cells' most strained bonds are probably weaker than those that such measurements see. Only two of three measured orders were right, as H₂ came out harder to free from silicon than from its nitride. Two barriers met their mark of 25% on average, which says little: H₂'s release from silicon was 36% too high, and SiO₂'s typical barrier for H₂O matched a value that a model only extrapolates from the growth of cracks.", "known_errors": "In 14 such reactions of small molecules, all four functionals put the top too low against CCSD(T), by 0.16 to 0.23 eV on average (12 to 18%). So their agreement doesn't bound the error, and a rate may be 10³ to 10⁴ times too high at 25 °C, though tunnelling would raise the true one. Their energies of reaction were 0.03 to 0.05 eV off (4 to 8%). At 26 bonds in films, none of them a sulphide or selenide, our second DFT code agreed in r²SCAN+rVV10 to about 0.01 eV (1 to 2%). So did a 2×2×2 mesh, but for In₂O₃ and silicon's Si–Si, where it was 0.05 to 0.08 eV higher (3 to 13%). The search can miss the molecule's lowest pose near a bond, which leaves a barrier too low. The rest is by the learned potential. In a cell twice as wide, tops moved by 0.05 eV on average (3%) and products by 0.08 eV (13%), mostly down. The choice of random bonds leaves a typical value unsure by about 0.2 eV (11% of a top, and 27% of an energy of reaction), and a lowest value depends on these cells' few most strained bonds. In eight cases of silicon's compounds with no metal, a search with twice the effort moved no lowest or median top or energy of reaction by over 0.07 eV (7% of their mean size).", "definitions": "The molecule H–Y splits across one of the film's bonds M–X, to give M–Y and X–H. Here M is Si, X is H, and Y is the molecule's O. Energies over the free gas include the strain of making room in a cell of fixed volume, which a surface would spare, and which can outweigh the bonds' own energies in a dense film or for a large molecule. The molecule reacts alone, inside the film. A second molecule, a surface, a charge or a radical can lower the barrier greatly. Other reactions, as where H goes to an atom that isn't bonded to M, weren't searched, and may be easier or end lower. These products too may lie lower once they have moved further apart. The top is the path's highest saddle, and the barrier counts from the lowest minimum found before it, which is usually the intact molecule near the bond or bound to M. Its way through the film to that minimum isn't included, and may be the slower step. The potential also proposed other forms of the molecule and of the products near the path's two ends, and the ways between those and the path weren't followed. The energy of reaction is that of the products' lowest form found, with the molecule that leaves taken to the gas. Where the film relaxed lower once the gas was taken away, energies count from that. Rates are for one bond, by harmonic transition-state theory, with no tunnelling or back reaction. Only the molecule, M, X and X's own H vibrate, none more softly than 60 cm⁻¹. A prefactor goes with the barrier as given, and so holds the zero-point term. The rate at 1 bar is the rate once there times the chance that a molecule is there, in equilibrium with an ideal gas, and free energies have each gas at 1 bar. The film needn't last at these temperatures.", "search": "The cells have 30 such bonds. The potential searched 30 at random. At the random ones it found a saddle at 19, other bonds reacting too or instead at 7, products that didn't last at 2, no path at 1 and the molecule splitting at another bond first at 1. Those counts aren't DFT's.", "summary_eV": {"the lowest top over the free gas": {"r²SCAN+rVV10": 0.75, "r²SCAN": 0.98, "rev-vdW-DF2": 0.8, "PBE0-D3(BJ)": 0.87}, "the barrier at the bond with the lowest top": {"r²SCAN+rVV10": 1.45, "r²SCAN": 1.47, "rev-vdW-DF2": 1.45, "PBE0-D3(BJ)": 1.53}, "the lowest energy of reaction": {"r²SCAN+rVV10": -1.37, "r²SCAN": -1.26, "rev-vdW-DF2": -1.28, "PBE0-D3(BJ)": -1.21}, "a typical top over the free gas": {"r²SCAN+rVV10": 1.4, "r²SCAN": 1.64, "rev-vdW-DF2": 1.46, "PBE0-D3(BJ)": 1.52, "note": "It's over 3 bonds. The potential found a path of this reaction's own at only 19 of 30 random bonds."}, "a typical barrier": {"r²SCAN+rVV10": 1.83, "r²SCAN": 1.86, "rev-vdW-DF2": 1.77, "PBE0-D3(BJ)": 1.94, "note": "It's over 3 bonds. The potential found a path of this reaction's own at only 19 of 30 random bonds."}, "a typical energy of reaction": {"r²SCAN+rVV10": -0.89, "r²SCAN": -0.77, "rev-vdW-DF2": -0.78, "PBE0-D3(BJ)": -0.74, "note": "It's over 3 bonds. The potential found a path of this reaction's own at only 19 of 30 random bonds."}}, "methods_agree_on": {"the sign of the lowest energy of reaction": true, "the sign of a typical energy of reaction": true, "the order of the bonds' tops": true, "the order of their energies of reaction": true}, "bonds": [{"cell": 1, "atoms_M_and_X": [25, 110], "chosen_for": "being typical", "outcome": "The path has one saddle.", "over_the_free_gas_and_the_bare_film_eV": {"before the top": {"r²SCAN+rVV10": -0.38, "r²SCAN": -0.18, "rev-vdW-DF2": -0.23, "PBE0-D3(BJ)": -0.39}, "top": {"r²SCAN+rVV10": 1.64, "r²SCAN": 1.88, "rev-vdW-DF2": 1.71, "PBE0-D3(BJ)": 1.79}, "products": {"r²SCAN+rVV10": -0.83, "r²SCAN": -0.72, "rev-vdW-DF2": -0.73, "PBE0-D3(BJ)": -0.7}}, "barrier_eV": {"r²SCAN+rVV10": 2.02, "r²SCAN": 2.06, "rev-vdW-DF2": 1.95, "PBE0-D3(BJ)": 2.17}, "r²SCAN+rVV10": {"zero-point_energies_to_add_eV": {"before the top": 0.11, "top": -0.03, "products": -0.15}, "top's_imaginary_wavenumber_with_the_rest_of_the_film_held_per_cm": 1147, "bare_film": {"M's_neighbours_Å": "H 1.46, N 1.70, N 1.73, N 1.79", "X's_neighbours_Å": "Si 1.46", "distances_Å": {"M–X": 1.46}, "Bader_charges": {"M": 2.98, "X": -0.67}, "gap_at_Γ_eV": {"r²SCAN+rVV10": 3.15, "PBE0-D3(BJ)": 4.64}}, "before the top": {"distances_Å": {"M–X": 1.46, "M–Y": 3.71, "Y–H": 0.99, "X–H": 2.12}, "Bader_charges": {"M": 2.98, "X": -0.67, "Y": -1.29, "H": 0.6}, "Y's_neighbours_Å": "H 0.98, H 0.99", "other_bonds_changed": {"made": {"Si–N": 1}}, "gap_at_Γ_eV": {"r²SCAN+rVV10": 3.23, "PBE0-D3(BJ)": 4.71}}, "top": {"distances_Å": {"M–X": 1.67, "M–Y": 1.83, "Y–H": 1.33, "X–H": 0.97}, "Bader_charges": {"M": 3.07, "X": -0.5, "Y": -1.33, "H": 0.39}, "gap_at_Γ_eV": {"r²SCAN+rVV10": 3.16, "PBE0-D3(BJ)": 4.65}}, "products": {"distances_Å": {"M–Y": 1.62}, "Bader_charges": {"M": 3.12, "Y": -1.49}, "Y's_neighbours_Å": "H 0.99, Si 1.62", "gap_at_Γ_eV": {"r²SCAN+rVV10": 3.12, "PBE0-D3(BJ)": 4.6}}, "atoms_about_M_at_the_top_Å": "Si(M) 0.00 0.00 0.00; H(X) 1.07 1.16 -0.55; N -0.56 -0.38 1.57; N -0.77 -0.76 -1.33; H(H) 0.23 1.65 -0.61; O(Y) -1.00 1.53 -0.12; N 1.68 -0.86 0.36; H -0.86 2.07 0.68; H 1.94 0.48 -1.76; Si 0.61 -1.33 -2.31; Si 0.48 0.48 2.65; N 0.89 1.98 1.91; Si -1.06 -2.02 1.90; H -2.16 0.44 2.19; H 1.73 2.21 1.39; N 1.65 0.10 -2.67; H 0.38 2.66 -1.81; H -2.71 2.94 -0.07; C -3.66 2.44 -0.25", "rates": {"25 °C": {"log10_prefactor_per_s": 15.1, "log10_rate_once_there_per_s": -19.1, "log10_rate_at_1_bar_per_s": -22.1, "its_range_over_the_methods": [-26.1, -22.1], "free_energy_of_reaction_eV": -0.83}, "400 °C": {"log10_prefactor_per_s": 13.9, "log10_rate_once_there_per_s": -1.2, "log10_rate_at_1_bar_per_s": -7.1, "its_range_over_the_methods": [-8.9, -7.1], "free_energy_of_reaction_eV": -0.69}, "900 °C": {"log10_prefactor_per_s": 13.6, "log10_rate_once_there_per_s": 4.9, "log10_rate_at_1_bar_per_s": -1.8, "its_range_over_the_methods": [-2.9, -1.8], "free_energy_of_reaction_eV": -0.54}}}}, {"cell": 1, "atoms_M_and_X": [29, 106], "chosen_for": "being typical", "outcome": "The path has one saddle.", "over_the_free_gas_and_the_bare_film_eV": {"before the top": {"r²SCAN+rVV10": -0.38, "r²SCAN": -0.18, "rev-vdW-DF2": -0.23, "PBE0-D3(BJ)": -0.39}, "top": {"r²SCAN+rVV10": 1.35, "r²SCAN": 1.6, "rev-vdW-DF2": 1.4, "PBE0-D3(BJ)": 1.45}, "products": {"r²SCAN+rVV10": -0.95, "r²SCAN": -0.84, "rev-vdW-DF2": -0.84, "PBE0-D3(BJ)": -0.81}}, "barrier_eV": {"r²SCAN+rVV10": 1.73, "r²SCAN": 1.78, "rev-vdW-DF2": 1.63, "PBE0-D3(BJ)": 1.84}, "r²SCAN+rVV10": {"zero-point_energies_to_add_eV": {"before the top": 0.1, "top": -0.03, "products": -0.15}, "top's_imaginary_wavenumber_with_the_rest_of_the_film_held_per_cm": 1026, "bare_film": {"M's_neighbours_Å": "H 1.49, N 1.76, C 1.92, C 1.93", "X's_neighbours_Å": "Si 1.49", "distances_Å": {"M–X": 1.49}, "Bader_charges": {"M": 2.78, "X": -0.68}, "gap_at_Γ_eV": {"r²SCAN+rVV10": 3.15, "PBE0-D3(BJ)": 4.64}}, "before the top": {"distances_Å": {"M–X": 1.56, "M–Y": 3.59, "Y–H": 0.98, "X–H": 2.81}, "Bader_charges": {"M": 2.84, "X": -0.68, "Y": -1.3, "H": 0.63}, "Y's_neighbours_Å": "H 0.98, H 0.99", "other_bonds_changed": {"made": {"Si(M)–N": 1}}, "gap_at_Γ_eV": {"r²SCAN+rVV10": 3.23, "PBE0-D3(BJ)": 4.71}}, "top": {"distances_Å": {"M–X": 1.8, "M–Y": 1.88, "Y–H": 1.12, "X–H": 1.15}, "Bader_charges": {"M": 2.82, "X": -0.57, "Y": -1.37, "H": 0.51}, "gap_at_Γ_eV": {"r²SCAN+rVV10": 3.05, "PBE0-D3(BJ)": 4.54}}, "products": {"distances_Å": {"M–Y": 1.73}, "Bader_charges": {"M": 2.94, "Y": -1.4}, "Y's_neighbours_Å": "H 0.96, Si 1.73", "other_bonds_changed": {"made": {"Si(M)–N": 1}}, "gap_at_Γ_eV": {"r²SCAN+rVV10": 3.37, "PBE0-D3(BJ)": 4.88}}, "atoms_about_M_at_the_top_Å": "Si(M) 0.00 0.00 0.00; H(X) 0.78 0.05 1.63; N -0.91 -0.91 -1.27; O(Y) -1.05 -0.92 1.25; C -0.86 1.68 0.32; H(H) -0.16 -0.57 1.83; C 1.82 -0.22 -0.69; H -0.02 2.38 0.41; H -1.27 1.58 1.33; H -1.06 -1.90 1.13; Si 1.67 0.94 -2.27; N 0.26 1.77 -2.39; H 1.42 -2.49 1.26; Si 2.97 1.20 0.05; N 2.14 2.26 1.35; H 0.33 -2.03 2.76; H -2.61 -0.69 2.94; H 1.38 -0.92 4.29", "rates": {"25 °C": {"log10_prefactor_per_s": 14.9, "log10_rate_once_there_per_s": -14.3, "log10_rate_at_1_bar_per_s": -17.1, "its_range_over_the_methods": [-21.4, -17.1], "free_energy_of_reaction_eV": -0.96}, "400 °C": {"log10_prefactor_per_s": 13.8, "log10_rate_once_there_per_s": 0.8, "log10_rate_at_1_bar_per_s": -5.0, "its_range_over_the_methods": [-6.9, -5.0], "free_energy_of_reaction_eV": -0.84}, "900 °C": {"log10_prefactor_per_s": 13.5, "log10_rate_once_there_per_s": 6.0, "log10_rate_at_1_bar_per_s": -0.6, "its_range_over_the_methods": [-1.7, -0.6], "free_energy_of_reaction_eV": -0.74}}}}, {"cell": 2, "atoms_M_and_X": [7, 110], "chosen_for": "being typical", "outcome": "The path has one saddle.", "over_the_free_gas_and_the_bare_film_eV": {"before the top": {"r²SCAN+rVV10": -0.51, "r²SCAN": -0.3, "rev-vdW-DF2": -0.45, "PBE0-D3(BJ)": -0.49}, "top": {"r²SCAN+rVV10": 1.22, "r²SCAN": 1.45, "rev-vdW-DF2": 1.27, "PBE0-D3(BJ)": 1.31}, "products": {"r²SCAN+rVV10": -0.88, "r²SCAN": -0.75, "rev-vdW-DF2": -0.77, "PBE0-D3(BJ)": -0.7}}, "barrier_eV": {"r²SCAN+rVV10": 1.73, "r²SCAN": 1.75, "rev-vdW-DF2": 1.73, "PBE0-D3(BJ)": 1.8}, "r²SCAN+rVV10": {"zero-point_energies_to_add_eV": {"before the top": 0.07, "top": -0.02, "products": -0.15}, "top's_imaginary_wavenumber_with_the_rest_of_the_film_held_per_cm": 1166, "bare_film": {"M's_neighbours_Å": "H 1.48, N 1.78, C 1.89, C 1.92", "X's_neighbours_Å": "Si 1.48", "distances_Å": {"M–X": 1.48}, "Bader_charges": {"M": 2.78, "X": -0.66}, "gap_at_Γ_eV": {"r²SCAN+rVV10": 3.06, "PBE0-D3(BJ)": 4.65}}, "before the top": {"distances_Å": {"M–X": 1.48, "M–Y": 4.12, "Y–H": 0.98, "X–H": 2.94}, "Bader_charges": {"M": 2.78, "X": -0.67, "Y": -1.26, "H": 0.62}, "Y's_neighbours_Å": "H 0.97, H 0.98", "gap_at_Γ_eV": {"r²SCAN+rVV10": 3.06, "PBE0-D3(BJ)": 4.65}}, "top": {"distances_Å": {"M–X": 1.71, "M–Y": 1.84, "Y–H": 1.33, "X–H": 0.97}, "Bader_charges": {"M": 2.86, "X": -0.47, "Y": -1.35, "H": 0.36}, "gap_at_Γ_eV": {"r²SCAN+rVV10": 3.07, "PBE0-D3(BJ)": 4.66}}, "products": {"distances_Å": {"M–Y": 1.63}, "Bader_charges": {"M": 2.95, "Y": -1.5}, "Y's_neighbours_Å": "H 0.98, Si 1.63", "gap_at_Γ_eV": {"r²SCAN+rVV10": 3.05, "PBE0-D3(BJ)": 4.64}}, "atoms_about_M_at_the_top_Å": "Si(M) 0.00 0.00 0.00; H(X) -0.49 -0.78 -1.44; H(H) -1.27 -0.25 -1.20; N 0.66 1.63 0.25; O(Y) -1.69 0.66 -0.33; C -0.83 -1.25 1.19; C 1.95 -0.44 -0.27; H 1.22 0.83 -1.75; H -1.90 -0.99 1.10; H -1.73 1.46 -0.89; Si 2.44 1.47 0.00; Si -0.22 -0.67 2.87; H 0.31 -2.58 -1.48; N 0.95 0.86 -2.73; H -0.54 -0.30 -3.53; C -0.27 -3.46 -1.17; C -1.94 2.50 -2.50; H -2.77 2.64 1.34; H -2.96 -2.36 -1.56; N -3.45 -0.29 -2.66; C -1.14 -0.73 -4.34", "rates": {"25 °C": {"log10_prefactor_per_s": 13.2, "log10_rate_once_there_per_s": -16.0, "log10_rate_at_1_bar_per_s": -16.0, "its_range_over_the_methods": [-19.1, -16.0], "free_energy_of_reaction_eV": -0.88}, "400 °C": {"log10_prefactor_per_s": 12.2, "log10_rate_once_there_per_s": -0.8, "log10_rate_at_1_bar_per_s": -4.1, "its_range_over_the_methods": [-5.8, -4.1], "free_energy_of_reaction_eV": -0.75}, "900 °C": {"log10_prefactor_per_s": 11.8, "log10_rate_once_there_per_s": 4.4, "log10_rate_at_1_bar_per_s": -0.1, "its_range_over_the_methods": [-1.1, -0.1], "free_energy_of_reaction_eV": -0.62}}}}, {"cell": 3, "atoms_M_and_X": [34, 106], "chosen_for": "a low top and low products", "outcome": "The path has one saddle. The barrier counts from another minimum of the molecule's, which lies 0.89 eV under the path's start.", "over_the_free_gas_and_the_bare_film_eV": {"before the top": {"r²SCAN+rVV10": -0.7, "r²SCAN": -0.49, "rev-vdW-DF2": -0.65, "PBE0-D3(BJ)": -0.65}, "top": {"r²SCAN+rVV10": 0.75, "r²SCAN": 0.98, "rev-vdW-DF2": 0.8, "PBE0-D3(BJ)": 0.87}, "products": {"r²SCAN+rVV10": -1.37, "r²SCAN": -1.26, "rev-vdW-DF2": -1.28, "PBE0-D3(BJ)": -1.21}}, "barrier_eV": {"r²SCAN+rVV10": 1.45, "r²SCAN": 1.47, "rev-vdW-DF2": 1.45, "PBE0-D3(BJ)": 1.53}, "r²SCAN+rVV10": {"zero-point_energies_to_add_eV": {"before the top": 0.08, "top": -0.02, "products": -0.14}, "top's_imaginary_wavenumber_with_the_rest_of_the_film_held_per_cm": 1016, "bare_film": {"M's_neighbours_Å": "H 1.49, N 1.71, N 1.74, N 1.79", "X's_neighbours_Å": "Si 1.49", "distances_Å": {"M–X": 1.49}, "Bader_charges": {"M": 2.97, "X": -0.67}, "gap_at_Γ_eV": {"r²SCAN+rVV10": 1.75, "PBE0-D3(BJ)": 3.19}}, "before the top": {"distances_Å": {"M–X": 1.49, "M–Y": 3.77, "Y–H": 0.97, "X–H": 2.8}, "Bader_charges": {"M": 2.97, "X": -0.67, "Y": -1.26, "H": 0.62}, "Y's_neighbours_Å": "H 0.97, H 0.97", "gap_at_Γ_eV": {"r²SCAN+rVV10": 1.77, "PBE0-D3(BJ)": 3.21}}, "top": {"distances_Å": {"M–X": 1.7, "M–Y": 1.87, "Y–H": 1.12, "X–H": 1.16}, "Bader_charges": {"M": 3.06, "X": -0.59, "Y": -1.37, "H": 0.53}, "gap_at_Γ_eV": {"r²SCAN+rVV10": 1.71, "PBE0-D3(BJ)": 3.15}}, "products": {"distances_Å": {"M–Y": 1.64}, "Bader_charges": {"M": 3.12, "Y": -1.46}, "Y's_neighbours_Å": "H 0.97, Si 1.64", "gap_at_Γ_eV": {"r²SCAN+rVV10": 1.75, "PBE0-D3(BJ)": 3.19}}, "atoms_about_M_at_the_top_Å": "Si(M) 0.00 0.00 0.00; H(X) -0.20 0.05 1.69; N -0.27 -1.69 -0.05; N 1.67 0.51 0.10; N -0.58 -0.02 -1.76; O(Y) -1.25 1.32 0.39; H(H) -1.00 0.82 1.37; H -2.15 1.13 0.04; H -0.01 -2.40 0.61; Si -0.73 -1.72 -1.69; Si 2.66 -0.80 0.82; N 1.85 -1.68 2.07; H 1.85 -1.15 2.94; H -1.54 -1.95 2.70; H 0.58 2.52 2.61; H 1.77 1.00 3.30; H -0.20 3.84 0.50; H -0.67 0.54 4.14; H -2.20 3.38 1.71", "rates": {"25 °C": {"log10_prefactor_per_s": 13.7, "log10_rate_once_there_per_s": -10.9, "log10_rate_at_1_bar_per_s": -10.9, "its_range_over_the_methods": [-12.1, -10.8], "free_energy_of_reaction_eV": -1.38}, "400 °C": {"log10_prefactor_per_s": 12.6, "log10_rate_once_there_per_s": 1.7, "log10_rate_at_1_bar_per_s": -0.3, "its_range_over_the_methods": [-2.0, -0.3], "free_energy_of_reaction_eV": -1.26}, "900 °C": {"log10_prefactor_per_s": 12.2, "log10_rate_once_there_per_s": 6.0, "log10_rate_at_1_bar_per_s": 2.2, "its_range_over_the_methods": [1.2, 2.2], "free_energy_of_reaction_eV": -1.16}}}}, {"cell": 4, "atoms_M_and_X": [11, 106], "chosen_for": "a low top", "outcome": "The path has one saddle. The barrier counts from another minimum of the molecule's, which lies 0.24 eV under the path's start.", "over_the_free_gas_and_the_bare_film_eV": {"before the top": {"r²SCAN+rVV10": -0.86, "r²SCAN": -0.64, "rev-vdW-DF2": -0.84, "PBE0-D3(BJ)": -0.82}, "top": {"r²SCAN+rVV10": 0.89, "r²SCAN": 1.12, "rev-vdW-DF2": 0.94, "PBE0-D3(BJ)": 0.93}, "products": {"r²SCAN+rVV10": -1.06, "r²SCAN": -0.94, "rev-vdW-DF2": -0.99, "PBE0-D3(BJ)": -0.87}}, "barrier_eV": {"r²SCAN+rVV10": 1.75, "r²SCAN": 1.76, "rev-vdW-DF2": 1.78, "PBE0-D3(BJ)": 1.75}, "r²SCAN+rVV10": {"zero-point_energies_to_add_eV": {"before the top": 0.09, "top": 0.06, "products": -0.15}, "top's_imaginary_wavenumber_with_the_rest_of_the_film_held_per_cm": 139, "bare_film": {"M's_neighbours_Å": "H 1.49, N 1.81, C 1.94, C 2.13", "X's_neighbours_Å": "Si 1.49", "distances_Å": {"M–X": 1.49}, "Bader_charges": {"M": 2.63, "X": -0.67}, "gap_at_Γ_eV": {"r²SCAN+rVV10": 1.77, "PBE0-D3(BJ)": 3.17}}, "before the top": {"distances_Å": {"M–X": 1.49, "M–Y": 5.19, "Y–H": 0.97, "X–H": 3.72}, "Bader_charges": {"M": 2.63, "X": -0.67, "Y": -1.26, "H": 0.59}, "Y's_neighbours_Å": "H 0.97, H 1.00", "gap_at_Γ_eV": {"r²SCAN+rVV10": 1.73, "PBE0-D3(BJ)": 3.14}}, "top": {"distances_Å": {"M–X": 2.08, "M–Y": 1.89, "Y–H": 1.0, "X–H": 1.52}, "Bader_charges": {"M": 2.72, "X": -0.68, "Y": -1.38, "H": 0.64}, "other_bonds_changed": {"made": {"Si–H(X)": 1}}, "gap_at_Γ_eV": {"r²SCAN+rVV10": 1.72, "PBE0-D3(BJ)": 3.12}}, "products": {"distances_Å": {"M–Y": 1.69}, "Bader_charges": {"M": 2.8, "Y": -1.44}, "Y's_neighbours_Å": "H 0.97, Si 1.69", "gap_at_Γ_eV": {"r²SCAN+rVV10": 1.74, "PBE0-D3(BJ)": 3.15}}, "atoms_about_M_at_the_top_Å": "Si(M) 0.00 0.00 0.00; N -1.36 -0.35 1.06; O(Y) 1.33 -0.66 1.18; C 0.55 1.85 0.21; H(X) -0.07 -2.06 0.22; C 0.47 -0.66 -1.92; H(H) 1.01 -1.61 1.17; H 1.19 1.78 1.11; H 2.26 -0.67 0.85; H -1.64 -1.62 -1.53; Si -1.63 -2.10 0.80; H 2.78 -0.19 -0.62; C -2.30 -2.23 -0.89; N -1.22 -3.75 1.33; H 1.68 -3.81 0.48; H 3.03 -3.19 0.80; Si -1.65 -3.95 -1.38", "rates": {"25 °C": {"log10_prefactor_per_s": 12.5, "log10_rate_once_there_per_s": -17.1, "log10_rate_at_1_bar_per_s": -17.1, "its_range_over_the_methods": [-17.6, -17.1], "free_energy_of_reaction_eV": -1.07}, "400 °C": {"log10_prefactor_per_s": 12.2, "log10_rate_once_there_per_s": -0.9, "log10_rate_at_1_bar_per_s": -2.4, "its_range_over_the_methods": [-4.0, -2.4], "free_energy_of_reaction_eV": -0.96}, "900 °C": {"log10_prefactor_per_s": 12.1, "log10_rate_once_there_per_s": 4.6, "log10_rate_at_1_bar_per_s": 0.8, "its_range_over_the_methods": [-0.2, 0.8], "free_energy_of_reaction_eV": -0.86}}}}], "run_times": ["r²SCAN+rVV10 relaxation of the film alone, in VASP, 5 runs (132 atoms): 229 to 448 s each on 16 vCPUs (AMD EPYC).", "a search for the reaction's paths with the learned potential PET-MAD and D3(BJ), 5 runs (135 atoms): 2,009 to 5,112 s each on 8 vCPUs (AMD EPYC).", "r²SCAN+rVV10 search for the saddle and its two sides, in VASP, with the learned potential PET-MAD choosing the steps, 5 runs (135 atoms): 1,509 to 2,865 s each on 16 vCPUs (AMD EPYC).", "r²SCAN+rVV10 relaxation of the products, in VASP, with the learned potential PET-MAD choosing the steps, 10 runs (133 atoms): 166 to 338 s each on 16 vCPUs (AMD EPYC, Intel Xeon).", "single points in r²SCAN+rVV10, then rev-vdW-DF2, then r²SCAN, then PBE0-D3(BJ), in VASP, 21 runs (2 to 135 atoms): 158 to 1,634 s each on 16 vCPUs (AMD EPYC, Intel Xeon).", "r²SCAN+rVV10 vibrations of the reacting atoms, by finite differences, in VASP, 20 runs (132 to 135 atoms): 537 to 3,736 s each on 16 vCPUs (AMD EPYC, Intel Xeon).", "r²SCAN+rVV10 single points with no spin, opposed spins and as a triplet, in VASP, 10 runs (133 to 135 atoms): 471 to 689 s each on 16 vCPUs (AMD EPYC, Intel Xeon).", "r²SCAN+rVV10 relaxation of the film once the gas is taken out, in VASP, with the learned potential PET-MAD choosing the steps, 5 runs (132 atoms): 205 to 384 s each on 16 vCPUs (AMD EPYC, Intel Xeon).", "r²SCAN+rVV10 relaxation and vibrations of the free gas, in VASP, 2 runs (2 to 3 atoms): 198 to 507 s each on 16 vCPUs (AMD EPYC, Intel Xeon)."]}